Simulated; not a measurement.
{"what": "The least recoil energy that knocks O off a surface, as in sputtering and in the ion step of plasma atomic layer etching", "surface": "bare anatase TiO₂(101)", "kick": "It's given to the O atom, along the outward normal.", "series": "Other records change the material, its ending, the modifier, its coverage, the kicked atoms or the angle.", "method": "Born–Oppenheimer molecular dynamics in plane-wave PAW DFT, with r²SCAN in VASP, a cutoff of 400 eV and no dipole correction. It has Γ alone, Gaussian smearing of 0.08 eV, whose free energy it follows, and the PAW files O and Ti_pv.", "search": "The kicked atoms are given one common velocity, and the rest start still, at 0 K. Velocity Verlet moves them on VASP's forces, with no thermostat and a time step that keeps each move under about 0.1 Å. As bonds stretch, the electrons are solved again from spin-polarised starts, and a lower state is taken. A trial near the threshold then goes back to about where that state became the lower. The energy that it still gains is added to the outward motion of the kicked atoms and their ligands. A trial ends once the leading atom has turned back, or has come clear, with whatever it carries, by 2.5 Å more than the covalent radii's sum and at least 4 Å, or by 0.8 Å less once it's over the whole slab and pulled by under 0.2 eV/Å. One that does neither in 1.6 ps or 700 steps, or that nears the slab's next image, counts as not leaving. One that is clear counts as leaving if it has energy to spare. That is its kinetic energy along the normal, less the binding that remains and the numerical drift of the total energy, of which a hot molecule, or one with atoms that weren't kicked, is charged only its rise's share. The binding comes from the slab and the fragment calculated apart, each neutral and as it stands. Kicks are tried until one that takes it off and one that doesn't lie within 6%. That assumes that a stronger kick never does less, which can fail where the atom runs into others or can take them with it. Where that seemed likely, a weaker kick was tried too.", "limits": "This is one site and one direction, and counts only the first flight. What leaves is taken to be neutral, and the electrons stay in their lowest state that was found. Their total spin is free to change, which a real flight may be too quick for, and would then cost more. There are no vibrations, which would spread the threshold, and no spin–orbit coupling, which would lower it for a heavy open-shell atom. It isn't the ion energy at which sputtering begins, since an ion passes on only part of its energy, and that has to be turned outwards.", "check_against_measurements": "Three thresholds in r²SCAN were checked against electron-beam damage. A threshold's largest part is the energy to free an atom, which was checked by 24 elements' cohesive energies, without zero-point or spin–orbit terms. In r²SCAN those are a mean of 0.36 eV (6%) off, and the differences between elements 0.51 eV (25%), of which 94% have the right sign. The three thresholds meet the marks that were set beforehand, and those differences miss theirs, of 20%. Neither check has a surface of this sort, so it's unchecked.", "slab": "Ti₄₈O₉₆, over 116 Å². The slab was cut from the bulk crystal, with 4 corrugated layers, of which the lowest is held. Its back is bare and relaxed. Its lattice is r²SCAN+rVV10's, from our DFT code. Its free atoms were relaxed in r²SCAN in VASP, to a largest force of 0.03 eV/Å.", "threshold_in_r²SCAN": {"eV": 9.83, "between_eV": [9.782, 10.32], "found": "where the spare energy vanishes, by interpolation", "the_O_leaves_just_above_it_as": "O", "ratio_to_the_frozen_removal_energy": 1.11}, "the_kicked_atoms": {"about": "In r²SCAN, before the kick. Bonds are judged by distance, up to 1.25 times the covalent radii's sum, but none is counted between a compound's cations, and only one for an H on a non-metal. Bader's charges scatter by about 0.1 e between like atoms.", "kicked_mass_Da": 16.0, "depth_of_the_O_under_the_highest_atom_Å": 0.64, "bonds_to_the_rest_Å": {"O–Ti": [1.97, 1.97, 2.0]}, "Bader_charges_e": {"the_kicked_O": -1.18, "mean_of_the_atoms_that_hold_it": {"Ti": 2.23}}, "the_slab's_gap_on_these_k_points_eV": 2.86}, "frozen_removal_energy": {"about": "The energy to take the kicked atoms far away with every atom frozen, theirs and the slab's, as single points on the r²SCAN structure. The slab and the free atoms are each neutral, and each the lowest that a few starting spins led to. The other methods start from r²SCAN's electronic states, and only rVV10 has long-range dispersion. Nothing relaxes, so it's more than a desorption energy.", "eV": {"r²SCAN": 8.82, "r²SCAN+rVV10": 8.92, "PBEsol": 9.16, "RPBE": 8.13, "HSE06": 8.51}, "the_methods": "agree that it costs energy", "spread_eV": 1.03, "spread_%_of_r²SCAN's": 11.7, "moments_in_r²SCAN_μB": {"free O": 2, "the slab that is left": 0.0}}, "trials_in_r²SCAN": [{"kick_eV": 9.782, "outcome": "O comes clear, but would fall back", "after_fs": 86, "steps_calculated": 52, "highest_rise_Å": 3.78, "kinetic_energy_along_the_normal_eV": 0.26, "binding_that_remains_eV": 0.18, "spare_eV": -0.05, "gained_by_changes_of_spin_state_eV": 0.07, "drift_of_the_total_energy_%_of_the_kick": 1.3}, {"kick_eV": 10.32, "outcome": "O leaves", "after_fs": 70, "steps_calculated": 50, "highest_rise_Å": 3.9, "kinetic_energy_along_the_normal_eV": 0.81, "binding_that_remains_eV": 0.21, "spare_eV": 0.51, "gained_by_changes_of_spin_state_eV": 0.08, "drift_of_the_total_energy_%_of_the_kick": 0.9}, {"kick_eV": 12.65, "outcome": "O leaves", "after_fs": 48, "steps_calculated": 50, "highest_rise_Å": 3.93, "kinetic_energy_along_the_normal_eV": 3.23, "binding_that_remains_eV": 0.16, "spare_eV": 2.99, "drift_of_the_total_energy_%_of_the_kick": 0.6}], "the_slowest_flight_that_left": {"about": "In r²SCAN, after the kick of 10.32 eV. The rise, the kinetic energy and the pull are along the normal, for the centre of mass of the kicked atoms with any ligands that hung on them, less any that have broken away. Their moment is that within the PAW spheres, which hold only part of it.", "columns": ["fs", "rise_Å", "kinetic_energy_eV", "the_cell's_potential_energy_eV", "pull_back_eV_per_Å", "moment_μB"], "rows": [[4.89, 0.54, 9.41, 0.93, 3.44, 0.0], [10.25, 1.07, 6.9, 3.38, 5.6, 0.0], [15.62, 1.51, 4.4, 5.68, 5.5, 0.0], [23.82, 2.04, 2.83, 7.14, 2.25, 1.03], [33.96, 2.57, 1.81, 8.08, 1.57, 1.19], [44.33, 3.01, 1.27, 8.65, 0.92, 1.29], [59.15, 3.54, 0.93, 8.98, 0.42, 1.37]], "hardest_pull_eV_per_Å": 5.76, "at_a_rise_of_Å": 1.25, "as_O_comes_clear": {"angle_from_the_normal_deg": 2, "kinetic_energy_of_its_sideways_motion_eV": 0.0, "kinetic_energy_of_the_slab_eV": 0.44, "largest_move_of_an_atom_of_the_slab_Å": 0.29}}, "least_energy_of_a_particle_that_could_give_the_kick": {"about": "By the kinematics of one elastic head-on collision, from the r²SCAN threshold. They hold only for one direct hit from behind the atom, as by an electron that has crossed a thin foil, and aren't thresholds for a plasma's ions.", "an_ion_eV": {"He": 15.3, "Ne": 9.96, "Ar": 12.0, "Kr": 18.3, "Xe": 25.4}, "an_electron_keV": 67.2}, "tests_of_the_method": {"The frozen removal energy in r²SCAN on a shifted 2×2 mesh": {"eV": 8.8, "difference_eV": -0.02, "difference_%": -0.2}}, "structure": {"about": "In Å, with atoms counted from 0.", "cell": [[11.325, 0.0, 0.0], [0.0, 10.247, 0.0], [0.0, 0.0, 26.8]], "symbols": ["O", "O", "O", "O", "O", "O", "Ti", "Ti", "Ti", "Ti", "Ti", "Ti", "O", "O", "O", "O", "O", "O", "O", "O", "O", "O", "O", "O", "Ti", "Ti", "Ti", "Ti", "Ti", "Ti", "O", "O", "O", "O", "O", "O", "O", "O", "O", "O", "O", "O", "Ti", "Ti", "Ti", "Ti", "Ti", "Ti", "O", "O", "O", "O", "O", "O", "O", "O", "O", "O", "O", "O", "Ti", "Ti", "Ti", "Ti", "Ti", "Ti", "O", "O", "O", "O", "O", "O", "O", "O", "O", "O", "O", "O", "Ti", "Ti", "Ti", "Ti", "Ti", "Ti", "O", "O", "O", "O", "O", "O", "O", "O", "O", "O", "O", "O", "Ti", "Ti", "Ti", "Ti", "Ti", "Ti", "O", "O", "O", "O", "O", "O", "O", "O", "O", "O", "O", "O", "Ti", "Ti", "Ti", "Ti", "Ti", "Ti", "O", "O", "O", "O", "O", "O", "O", "O", "O", "O", "O", "O", "Ti", "Ti", "Ti", "Ti", "Ti", "Ti", "O", "O", "O", "O", "O", "O"], "positions": [[11.323, 1.525, 2.0], [3.773, 1.525, 2.0], [1.886, 6.649, 2.0], [7.548, 1.525, 2.0], [5.661, 6.649, 2.0], [9.436, 6.649, 2.0], [11.324, 3.12, 2.878], [3.774, 3.12, 2.878], [1.886, 8.243, 2.878], [7.549, 3.12, 2.878], [5.661, 8.243, 2.878], [9.436, 8.243, 2.878], [1.886, 3.627, 2.66], [5.661, 3.627, 2.66], [3.773, 8.751, 2.66], [9.436, 3.627, 2.66], [7.548, 8.751, 2.66], [11.323, 8.751, 2.66], [11.324, 5.083, 3.402], [3.773, 5.083, 3.402], [1.886, 10.207, 3.402], [7.548, 5.083, 3.402], [5.661, 10.207, 3.402], [9.436, 10.207, 3.402], [11.323, 0.345, 3.408], [3.773, 0.345, 3.408], [1.885, 5.469, 3.408], [7.548, 0.345, 3.408], [5.66, 5.469, 3.408], [9.435, 5.469, 3.408], [11.324, 2.171, 4.378], [3.774, 2.171, 4.378], [1.886, 7.295, 4.378], [7.549, 2.171, 4.378], [5.661, 7.295, 4.378], [9.436, 7.295, 4.378], [1.881, 5.029, 5.464], [5.66, 5.03, 5.463], [3.78, 10.153, 5.464], [9.44, 5.029, 5.464], [7.544, 10.153, 5.465], [-0.002, 10.154, 5.463], [-0.001, 1.655, 6.327], [3.775, 1.651, 6.326], [1.885, 6.774, 6.326], [7.548, 1.65, 6.327], [5.661, 6.779, 6.327], [9.437, 6.775, 6.327], [1.887, 2.059, 6.387], [5.661, 2.061, 6.384], [3.772, 7.182, 6.388], [9.435, 2.058, 6.389], [7.55, 7.183, 6.387], [-0.002, 7.184, 6.385], [-0.001, 3.554, 6.966], [3.774, 3.556, 6.968], [1.886, 8.68, 6.966], [7.549, 3.556, 6.966], [5.661, 8.677, 6.968], [9.436, 8.679, 6.968], [1.887, 3.938, 7.027], [5.662, 3.941, 7.025], [3.773, 9.062, 7.027], [9.435, 3.938, 7.027], [7.55, 9.061, 7.028], [-0.001, 9.064, 7.025], [0.0, 0.598, 7.871], [3.778, 0.6, 7.872], [1.879, 5.723, 7.872], [7.543, 0.599, 7.872], [5.663, 5.722, 7.871], [9.441, 5.723, 7.872], [1.883, 3.515, 9.002], [5.662, 3.513, 9.003], [3.776, 8.639, 9.002], [9.438, 3.515, 9.002], [7.544, 8.639, 9.003], [-0.001, 8.637, 9.003], [-0.002, 0.176, 9.843], [3.774, 0.181, 9.844], [1.885, 5.304, 9.844], [7.547, 0.181, 9.845], [5.662, 5.3, 9.843], [9.437, 5.304, 9.844], [1.887, 0.566, 9.902], [5.66, 0.571, 9.899], [3.772, 5.69, 9.898], [9.435, 0.565, 9.9], [7.55, 5.689, 9.902], [-0.002, 5.695, 9.9], [-0.002, 2.053, 10.492], [3.772, 2.056, 10.502], [1.888, 7.178, 10.503], [7.55, 2.055, 10.502], [5.661, 7.177, 10.493], [9.435, 7.179, 10.501], [1.884, 2.464, 10.551], [5.661, 2.463, 10.554], [3.775, 7.586, 10.55], [9.437, 2.463, 10.55], [7.547, 7.587, 10.551], [-0.002, 7.586, 10.554], [1.876, 4.218, 11.405], [5.661, 4.219, 11.407], [3.783, 9.342, 11.405], [9.445, 4.217, 11.405], [7.539, 9.342, 11.406], [-0.002, 9.343, 11.407], [1.875, 1.974, 12.508], [5.662, 1.973, 12.509], [3.785, 7.096, 12.506], [9.445, 1.973, 12.507], [7.537, 7.097, 12.508], [-0.002, 7.097, 12.509], [1.886, 3.804, 13.46], [5.661, 3.802, 13.461], [3.773, 8.928, 13.456], [9.436, 3.804, 13.458], [7.547, 8.928, 13.459], [-0.002, 8.926, 13.461], [-0.002, 4.202, 13.457], [3.773, 4.196, 13.455], [1.886, 9.321, 13.453], [7.549, 4.197, 13.455], [5.661, 9.326, 13.456], [9.435, 9.32, 13.455], [-0.002, 0.513, 14.256], [3.771, 0.522, 14.245], [1.889, 5.645, 14.247], [7.551, 0.521, 14.247], [5.661, 5.637, 14.256], [9.434, 5.645, 14.246], [1.882, 1.028, 14.026], [5.661, 1.026, 14.026], [3.777, 6.153, 14.025], [9.439, 1.028, 14.025], [7.545, 6.152, 14.026], [-0.002, 6.15, 14.026], [1.875, 2.638, 14.893], [5.663, 2.637, 14.894], [3.784, 7.763, 14.89], [9.446, 2.638, 14.891], [7.536, 7.762, 14.893], [-0.001, 7.761, 14.894]], "held_atoms": [0, 1, 2, 3, 4, 5, 6, 7, 8, 9, 10, 11, 12, 13, 14, 15, 16, 17, 18, 19, 20, 21, 22, 23, 24, 25, 26, 27, 28, 29, 30, 31, 32, 33, 34, 35], "kicked_atoms": [126], "direction_of_the_kick": [0, 0, 1], "moves_of_over_0.2_Å_by_the_end_of_the_trial_at_10.32_eV": {"O 108": [-0.16, -0.03, 0.18], "O 111": [0.16, -0.03, 0.18], "O 122": [-0.1, 0.06, 0.24], "O 125": [0.1, 0.07, 0.24], "O 126": [0.0, -0.11, 3.9], "Ti 132": [0.09, 0.11, 0.26], "Ti 135": [-0.09, 0.11, 0.26]}}, "run_times": ["r²SCAN relaxation in VASP (144 atoms): 3,205 s on 32 vCPUs (AMD EPYC).", "single point in VASP (r²SCAN), 7 runs (143 to 144 atoms): 202 to 2,992 s each on 32 vCPUs (AMD EPYC, Intel Xeon).", "single points of a free atom or molecule in VASP, in several spin states (r²SCAN) (1 atoms): 37 s on 16 vCPUs (AMD EPYC).", "a leg of a r²SCAN trajectory in VASP, 7 runs (144 atoms): 1,868 to 5,507 s each on 32 vCPUs (AMD EPYC, Intel Xeon).", "single points in VASP (r²SCAN, r²SCAN+rVV10, PBEsol, RPBE), 2 runs (143 to 144 atoms): 266 to 353 s each on 32 vCPUs (AMD EPYC).", "single points of a free atom or molecule in VASP, in several spin states (r²SCAN, r²SCAN+rVV10, PBEsol, RPBE) (1 atoms): 45 s on 16 vCPUs (AMD EPYC).", "r²SCAN single point in VASP, with Bader's charges by critic2 (144 atoms): 219 s on 32 vCPUs (Intel Xeon).", "single points in VASP (r²SCAN, HSE06), 2 runs (143 to 144 atoms): 1,520 to 1,769 s each on 32 vCPUs (AMD EPYC).", "single points of a free atom or molecule in VASP, in several spin states (r²SCAN, HSE06) (1 atoms): 55 s on 16 vCPUs (AMD EPYC)."]}